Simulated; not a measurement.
{"title": "Ir dissolved in MoP", "series": ["Guests in MoP, between the sites", "Guests in MoP, on the Mo site", "Guests in MoP, on the P site", "Ir in conducting borides, oxides and phosphides, between the sites", "Ir in conducting borides, oxides and phosphides, on a metal's site", "Ir in conducting borides, oxides and phosphides, on a non-metal's site"], "method": "Plane-wave PAW DFT in our DFT code, in a neutral periodic cell of the ideal crystal, of fixed size, at 0 K, with no zero-point energy or spin–orbit coupling. The learned potentials PET-MAD-S 1.6 and PET-OMat-S 1.0 proposed starting structures, and give none of the values. r²SCAN relaxed them with quicker settings: a 2×2×2 k-mesh, a smearing of 0.2 eV, coarser grids, larger cores for a host's late metals, and plane waves that fade out around 390 eV. r²SCAN's energies are single points at those structures, on a 5×5×5 mesh (interpolated from a coarser one) with that cutoff at 570 eV and a search for lower electronic and magnetic states, and are extrapolated from a smearing of 0.1 eV to none. PBEsol, RPBE and optB86b-vdW gave single points on the coarse mesh, with spin only where r²SCAN has moments and with those structures stretched to each one's own lattice, and take r²SCAN's correction for the mesh.", "definitions": "A solution energy is that of putting one guest atom in the crystal, and is positive where that costs energy. The guest comes from face-centred cubic Ir. A removed host atom goes to a reservoir at either of two limits. Each is where the host meets that pure element (body-centred cubic Mo; black P) or, if that comes first, where the other element's vacancies cost nothing. Each method has its own limits, which are named as in r²SCAN. These are outer bounds, which ignore antisites, the host's other compounds and any that the guest would form. A relaxation volume is by how much the defect would swell the crystal at a fixed shape (which the bulk modulus also assumes), from the cell's pressure. The strain energy is roughly what that swelling would take off the solution energy, and hasn't been taken off. A route's highest saddle includes the making of any vacancy, and so is its activation energy in equilibrium, along its easiest direction. Routes and sites that aren't listed aren't compared, and may be lower.", "known_errors": "These solution energies haven't been checked against measurements. Interstitials' barriers in compounds haven't been checked against measurements. In compounds, activation energies were on average 51% off the measured ones, and 9 of 10 were too high. That misses our mark for the values. In tests, a final mesh 1.6 times as dense moved 9 solution energies by 0.03 eV on average (0.9% of their size, and 0.06 eV at most). Cells of twice the size moved 15 solution energies by 0.05 eV on average (1.4% of their size, and 0.19 eV at most). VASP in our DFT code's place moved 9 solution energies by 0.01 eV on average (0.3% of their size, and 0.03 eV at most).", "doubts": ["Some of these results are doubtful; see the notes after them."], "host": {"name": "MoP", "structure": "WC type", "space_group": "P-6m2 (187)", "r²SCAN lattice constants, Å": [3.236, 3.236, 3.181], "r²SCAN bulk modulus, GPa": 233, "supercell": "128 sites, at least 12.73 Å from their images", "formation energy, eV per atom": {"r²SCAN": -0.71, "PBEsol": -0.76, "RPBE": -0.63, "optB86b-vdW": -0.69}, "r²SCAN mean Bader charges, e": {"Mo": 0.81, "P": -0.81}, "r²SCAN chemical potentials, in eV from the pure elements'": {"Mo-rich": {"Mo": 0.0, "P": -1.41}, "P-rich": {"Mo": -1.41, "P": 0.0}}}, "sites": {"on the Mo site": {"solution energy, eV": {"against pure Mo": {"r²SCAN": 1.68, "PBEsol": 1.79, "RPBE": 1.65, "optB86b-vdW": 1.75}, "Mo-rich": {"r²SCAN": 1.68, "PBEsol": 1.79, "RPBE": 1.65, "optB86b-vdW": 1.75}, "P-rich": {"r²SCAN": 0.26, "PBEsol": 0.27, "RPBE": 0.4, "optB86b-vdW": 0.37}}, "agreement": "r²SCAN, PBEsol, RPBE and optB86b-vdW put its value against pure Mo from 1.65 to 1.79 eV, a spread of 8% of r²SCAN's value.", "in r²SCAN": {"guest's nearest atoms' distances, Å": {"P": [2.48, 2.48, 2.48, 2.48, 2.48, 2.48], "Mo": [3.13, 3.13]}, "guest's Bader charge, e": -0.27, "guest's Bader volume, Å³": 17.2, "guest's moment, μB": 0.0, "relaxation volume, Å³": -0.1, "those distances in the perfect crystal, Å": {"P": [2.45, 2.45, 2.45, 2.45, 2.45, 2.45], "Mo": [3.18, 3.18]}, "guest's distance from the site, Å": 0.0, "largest move of a host atom, Å": 0.05, "strain energy of the fixed cell, eV": 0.0, "atoms around the guest (x y z from it, Å)": "P 1.65 -0.95 1.60; P 1.65 -0.95 -1.60; P -1.64 -0.95 1.60; P 0.00 1.90 1.60; P -1.64 -0.95 -1.60; P 0.00 1.90 -1.60; Mo 0.00 0.00 -3.13; Mo 0.00 0.00 3.13; Mo -1.62 2.81 0.00; Mo -3.25 0.00 0.00; Mo -1.62 -2.82 0.00; Mo 1.63 2.81 0.00; Mo 1.62 -2.82 0.00; Mo 3.25 0.00 0.00"}}, "on the P site": {"solution energy, eV": {"against pure P": {"r²SCAN": 4.01, "PBEsol": 4.16, "RPBE": 3.67, "optB86b-vdW": 3.87}, "Mo-rich": {"r²SCAN": 2.59, "PBEsol": 2.64, "RPBE": 2.42, "optB86b-vdW": 2.5}, "P-rich": {"r²SCAN": 4.01, "PBEsol": 4.16, "RPBE": 3.67, "optB86b-vdW": 3.87}}, "agreement": "r²SCAN, PBEsol, RPBE and optB86b-vdW put its value against pure P from 3.67 to 4.16 eV, a spread of 12% of r²SCAN's value.", "in r²SCAN": {"guest's nearest atoms' distances, Å": {"Mo": [2.55, 2.55, 2.55, 2.56, 2.56, 2.56], "P": [3.1, 3.1, 3.24, 3.25, 3.25, 3.25, 3.25, 3.25]}, "guest's Bader charge, e": -0.82, "guest's Bader volume, Å³": 18.2, "guest's moment, μB": 0.0, "relaxation volume, Å³": 6.6, "those distances in the perfect crystal, Å": {"Mo": [2.45, 2.45, 2.45, 2.45, 2.45, 2.45], "P": [3.18, 3.18]}, "guest's distance from the site, Å": 0.0, "largest move of a host atom, Å": 0.11, "strain energy of the fixed cell, eV": 0.02, "atoms around the guest (x y z from it, Å)": "Mo -1.70 0.98 -1.63; Mo -1.70 0.98 1.63; Mo 1.71 0.98 -1.63; Mo 0.01 -1.97 1.63; Mo 0.01 -1.97 -1.63; Mo 1.71 0.98 1.63; P 0.00 0.00 -3.10; P 0.00 0.00 3.10; P -3.24 0.00 0.00; P -1.62 -2.81 0.00; P -1.62 2.81 0.00; P 1.63 2.81 0.00; P 1.62 -2.81 0.00; P 3.25 0.00 0.00"}}, "added, as an interstitial": {"solution energy, eV": {"r²SCAN": 5.53, "PBEsol": 5.66, "RPBE": 5.28, "optB86b-vdW": 5.51}, "agreement": "r²SCAN, PBEsol, RPBE and optB86b-vdW put it from 5.28 to 5.66 eV, a spread of 7% of r²SCAN's value.", "in r²SCAN": {"form": "The guest lies off the sites, 1.87 Å from the nearest.", "guest's nearest atoms' distances, Å": {"P": [2.14, 2.14, 2.14], "Mo": [2.63, 2.63, 2.63, 2.63, 2.63, 2.63]}, "guest's Bader charge, e": -1.19, "guest's Bader volume, Å³": 15.9, "guest's moment, μB": 0.0, "relaxation volume, Å³": 23.2, "atoms around the guest (x y z from it, Å)": "P 1.85 1.08 0.00; P -0.01 -2.14 0.00; P -1.85 1.07 0.00; Mo 1.77 -1.02 -1.65; Mo 1.77 -1.02 1.65; Mo -1.78 -1.02 -1.65; Mo 0.00 2.05 -1.65; Mo -1.78 -1.02 1.65; Mo 0.00 2.05 1.65", "strain energy of the fixed cell, eV": 0.21}}}, "compared": {"Mo-rich": {"lowest of these sites": {"r²SCAN": "Mo site", "PBEsol": "Mo site", "RPBE": "Mo site", "optB86b-vdW": "Mo site"}, "each route's highest saddle over the guest on its lowest site, eV": {"as an interstitial": {"r²SCAN": 5.88, "PBEsol": 5.8, "RPBE": 5.48, "optB86b-vdW": 5.64}, "by Mo vacancies": {"r²SCAN": 5.94, "PBEsol": 6.15, "RPBE": 5.51, "optB86b-vdW": 5.81}, "by P vacancies": {"r²SCAN": 4.13, "PBEsol": 3.95, "RPBE": 3.62, "optB86b-vdW": 3.92}}, "lowest of these routes": {"r²SCAN": "by P vacancies", "PBEsol": "by P vacancies", "RPBE": "by P vacancies", "optB86b-vdW": "by P vacancies"}}, "P-rich": {"lowest of these sites": {"r²SCAN": "Mo site", "PBEsol": "Mo site", "RPBE": "Mo site", "optB86b-vdW": "Mo site"}, "each route's highest saddle over the guest on its lowest site, eV": {"as an interstitial": {"r²SCAN": 7.29, "PBEsol": 7.32, "RPBE": 6.73, "optB86b-vdW": 7.02}, "by Mo vacancies": {"r²SCAN": 4.53, "PBEsol": 4.63, "RPBE": 4.25, "optB86b-vdW": 4.43}, "by P vacancies": {"r²SCAN": 8.37, "PBEsol": 8.52, "RPBE": 7.38, "optB86b-vdW": 8.04}}, "lowest of these routes": {"r²SCAN": "by Mo vacancies", "PBEsol": "by Mo vacancies", "RPBE": "by Mo vacancies", "optB86b-vdW": "by Mo vacancies"}}}, "notes_on_the_results": {"doubts": ["The route by P vacancies has doubts, which its own record lists."]}, "run_times": ["r²SCAN relaxation of the perfect supercell, in our DFT code (128 atoms): 72 s on 16 vCPUs (AMD EPYC).", "r²SCAN single points at the full cutoff, on the fine mesh with a search for lower electronic states, and on the coarse mesh, in our DFT code, 6 runs (128 to 129 atoms): 41 to 50 s each on one H100.", "single points in PBEsol, RPBE, optB86b-vdW, in our DFT code, 4 runs (128 to 129 atoms): 11 to 27 s each on one H100.", "relaxations of a reference crystal or molecule in each functional, in our DFT code, 8 runs (1 to 8 atoms): 8 to 364 s each on 8 vCPUs (AMD EPYC, AMD EPYC 9755, Intel Xeon, Intel Xeon Platinum 8488C).", "a search for single sites' forms with the learned potential PET-OMat-S 1.0, which only proposes structures, 2 runs (128 atoms): 64 to 71 s each on 4 vCPUs (AMD EPYC).", "r²SCAN relaxations of one site, in our DFT code, 2 runs (128 atoms): 294 to 319 s each on 8 vCPUs (AMD EPYC 9755).", "a search for forms and paths with the learned potential PET-OMat-S 1.0, which only proposes structures (129 atoms): 751 s on 8 vCPUs (AMD EPYC).", "a stretch of the search for the lowest path, which is many r²SCAN relaxations and elastic bands, in our DFT code (129 atoms): 542 s on one H100."]}